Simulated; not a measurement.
{"formula": "ZnS", "space_group": "F-43m", "property": "sound speeds, the Debye temperature, and rough estimates of the thermal conductivity", "method": {"name": "Christoffel's equation for sound, starting from the crystal as relaxed in AM05", "program": "VASP 6.6.1", "run_in": "AM05", "by_quantity": ["Debye temperature, longitudinal speed of sound, transverse speed of sound: AM05, from the elastic constants"], "in_general": "The elastic constants, from strained cells in the ground state's own method, give the speeds and the Debye temperature. Cahill's model gives the conductivity of a glass, and Slack's formula a rough one for the crystal, with no scattering calculated and the anharmonicity guessed from Poisson's ratio. In our test on 51 measured crystals, with r²SCAN's elastic constants, Slack's was typically off by a factor of 2.6, either way. The ground state's own program gives the stresses. Our own scripts fit the elastic constants to them, and apply the published formulas."}, "structure": {"cell": {"a": 5.372}, "sites": [["Zn", "4a", 0, 0, 0], ["S", "4c", 0.25, 0.25, 0.25]], "relaxed_in": "AM05", "starting_structure": "a measured one from the Crystallography Open Database"}, "values": {"longitudinal_sound_speed_of_a_polycrystal_in_km/s": 5.42, "shear_sound_speed_of_a_polycrystal_in_km/s": 2.92, "Debye_mean_of_the_sound_speeds_in_km/s": 3.22, "highest_sound_speed_in_any_direction_in_km/s": 5.81, "lowest_sound_speed_in_any_direction_in_km/s": 2.29, "acoustic_impedance_of_a_polycrystal_in_MRayl": 22.6, "Debye_temperature_from_the_elastic_constants_in_K": 357, "least_lattice_thermal_conductivity_at_300_K_by_Cahill's_model_in_W/(m_K)": 0.79, "lattice_thermal_conductivity_at_300_K_by_Slack's_formula_in_W/(m_K)": 12.7}, "notes_on_the_results": {"notes": ["Sound, from the elastic constants by VASP's AM05: in a polycrystal 5.42 km/s lengthwise and 2.92 in shear, from a bulk modulus of 75.5 GPa, a shear modulus of 35.6 GPa and a density of 4.18 g/cm³. Its acoustic impedance is 22.6 MRayl.", "The three waves' speeds in km/s are 5.01, 3.43 and 3.43 along a. Over all directions they range from 2.29 to 5.81.", "Debye temperature: 357 K, from a mean speed of 3.22 km/s, which is over the single crystal's directions and weights the slowest waves most.", "Cahill's model gives 0.79 W/(m K) at 300 K for the conductivity that its lattice would have as a glass, which is roughly the least that it could have.", "Slack's formula gives 13 W/(m K) at 300 K, for 2 atoms in the primitive cell and a Grüneisen parameter of 1.75, which is only guessed from Poisson's ratio, 0.30. No scattering of phonons was calculated."]}, "run_times": {"this_calculation": ["The learned potential PET-OMat, finite-difference Hessian to precondition DFT's relaxation, 2 runs (2 atoms): 12 to 13 s each on 4 vCPUs (AMD EPYC).", "VASP, AM05 relaxation in a fixed cell for the elastic constants, 2 runs (2 atoms, 8×8×8 k-mesh, 3 steps): 25 to 46 s each on 16 vCPUs.", "Together these used 21 vCPU-minutes."]}}